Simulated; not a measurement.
{"title": "A matched pair for the selective deposition of SiGe or Ge: GeCl₄, with no inhibitor, on H-terminated Si and on SiO₂", "precursor": "GeCl₄ [germanium tetrachloride]", "series": ["Selective deposition: GeCl₄ [germanium tetrachloride], with no inhibitor, on two surfaces. The first is each member in turn, and the second is amorphous SiO₂ with 4.1 OH per nm²", "Selective deposition: each precursor, with no inhibitor, on two surfaces. The first is Si(100)-(2×1), with one H on each dimer atom, and the second is amorphous SiO₂ with 4.1 OH per nm²"], "method": "Plane-wave PAW DFT, on periodic slabs. Learned potentials quenched any glass and proposed the poses and paths, and r²SCAN+rVV10 refined the lowest, so it gives the structures, bond lengths and charges. The other functionals' energies are single points on those structures, with hybrids only where the slab has a gap. A lower pose or path may exist, and only a few sorts of first reaction were searched.", "known_errors": "Such calculations failed our test of whether they predict a measured selectivity. A kinetic rule, which we fixed beforehand, turned their energies into a call of growth on one surface, on the other, or with no selectivity. It was right for 22 of 50 published cases (44%), where always saying “no selectivity” is right for 25. Of the 25 selective cases it got 6 and had 3 backwards, and it called 9 of the other 25 selective. Where all the functionals agreed it was right for 19 of 38. On 24 further cases it got 11, as does that same guess. This tests the slabs, the energies and that rule together, and says nothing of any one energy's accuracy. The simpler comparisons of rates that are given here weren't tested themselves, and neither they nor the methods' agreement should be read as a forecast of whether or where a film grows. Each surface is one small, ideal patch, which is taken to stay as it is. A rate is that of the most reactive site that was found, however scarce, so a face with few such sites can seem as reactive as one with many. Steps, grain boundaries, dirt, later reactions, the precursor's decomposition in the gas and the growth of nuclei are left out, so a ratio of first steps' rates isn't a film's selectivity. This method's transition states missed our check against measurements: r²SCAN+rVV10 put 18 of 19, mostly of small molecules on silicon and metals, lower against the gas than experiments do, and was off by 0.38 eV on average (76% of their mean size, or 3.7 decades in a rate at 250 °C), and rev-vdW-DF2 by 0.30 eV (59%). A second check judged r²SCAN+rVV10's mean errors by pass marks that we fixed beforehand. Its measurements are mostly of small molecules, and its desorptions mostly of weakly bound ones, near 200 K. The 55 free-energy barriers to desorption from metals were 22% off, mostly too high, which passes, but is no better than guessing one value for all (rev-vdW-DF2 was 30% off, mostly too low, and misses). Without Au and Ag r²SCAN+rVV10's error is 32%, which would miss. The 31 on bare oxides and graphite were 18% off, which passes (rev-vdW-DF2 was 29% off, and misses). The 20 prefactors of desorption were 1.5 decades off, mostly too high, which only just passes, but is no better than guessing one value for all. The 16 free-energy barriers to a first reaction on metals were 26% off, mostly too low, which misses (rev-vdW-DF2 was 26% off, mostly too low, and misses). The 14 free-energy barriers to a layer's decomposition on metals were 51% off, mostly too high, which misses, and is no better than guessing one value for all (rev-vdW-DF2 was 50% off, and misses). The worst was four times too high, in a perfect layer that left its fragments no free site, and 3 more layers gave no value. The 10 chances that a precursor reacts at a collision were 4.2 decades off, too high in 8, which misses, and is no better than guessing one value for all (rev-vdW-DF2 was 4.0 decades off, too high in 8, and misses). About half of those references are our estimates from the dose that saturates a face, whereas the calculation is for its best site. The 12 chances that H₂ or CH₄ reacts at a collision with a metal were 1.6 decades off, too high in 12, which passes (rev-vdW-DF2 was 1.0 decades off, too high in 10, and passes). The 43 full layers' densities were 27% off, which misses. On metals the outcome was right for 42 of 43 molecules that react on heating, and 18 of 27 that leave whole, which misses. Another 5 of its slowest cases hadn't ended. No rate was checked for a precursor of Mo, Ru or Hf, on a native oxide, or for any precursor on a layer. Our H-terminated Si(100) is taken to keep all its H, but a dimer's loss of H₂ costs only 2.2 eV on average in r²SCAN+rVV10. So a hot face has some bare dimers, whose reactions are left out, and can outweigh those that are given. The SiO₂ slab isn't in its lowest form. The values here count from the slab as it was prepared, unless they say otherwise.", "definitions": "Energies are electronic ones, in eV, with no zero-point term. A binding energy, a top and a reaction energy count from the surface and the molecule apart, and are negative where they lie lower. A reaction's top is its highest saddle, or what stands in for one, and its products may lie higher still. Its barrier is that top above the whole molecule's bound state, as it's given. No barrier was searched between that state and the gas or a path's start, so the desorption barrier is taken as the binding's size. A reaction's values are those of the site where its path was followed, and its product may lie lower at another. A table of the fastest reaction's rates takes each method's own fastest at each temperature. A star marks what is bound to the surface, and ·H a molecule or ligand that has taken up a hydrogen.", "rates": {"about": "Rates are by transition-state theory, from each named method's energies on r²SCAN+rVV10's structures, with a value for each temperature. The spread is the range of the methods' logarithms. rev-vdW-DF2 and optB88-vdW are close kin, so their agreement shows little. Gases are ideal, with their translation, rigid rotation, symmetry number and spin. Calculated vibrations are r²SCAN+rVV10's harmonic ones, of the whole molecule and of the surface's light atoms that it engages. A small imaginary one counts as real, and any under 50 cm⁻¹ is raised to that. Estimated vibrations come from a rule of ours, which turns a gas's rigid motions into soft vibrations and is fitted to calculated ones, so their prefactors are only typical ones. On 919 calculated states, most of them outside that fit, it misses the free energy's thermal part by 12% on average (about 13-fold in a rate at 280 °C), and by far more with bulky ligands, so it's shifted to match a like calculated state where there is one. Every site is taken to cover 0.2 nm², to match the calculated one, to ignore its neighbours and to trap each molecule that strikes it while it's empty. Desorption follows from that by detailed balance. “At once” marks a constant over kT/h, about 10¹³ s⁻¹, where this theory fails and no spread is given. A reaction's rate is how fast an unreacted site is converted for good, if that were its only reaction. A product can fall back until its by-product leaves, or until a further step uses it up, which is assumed to take a second. Only the time that a site spends unreacted is counted, so a rate can exceed that step's. The rate includes the wait for a molecule, so it can't exceed the collisions, and methods that all reach that limit may still differ on the barrier. Tunnelling, other conformers and a weakly bound molecule's free gliding are left out, so the spread isn't the whole error. These are single steps on an ideal face, and not rates of growth.", "celsius": [400, 500, 600], "pressures_Pa": {"precursor": 10}}, "surfaces": {"H-terminated Si": {"is": "Si(100)-(2×1), with one H on each dimer atom", "note": "This is the flat monohydride, whereas a wafer that was last cleaned in HF is rougher and richer in H.", "slab's_band_edges_from_the_vacuum_eV": {"r²SCAN+rVV10": {"highest_filled": -5.24, "lowest_empty": -3.56}, "HSE06-D3(BJ)": {"highest_filled": -5.49, "lowest_empty": -3.37}}}, "SiO₂": {"is": "amorphous SiO₂ with 4.1 OH per nm²", "note": "This is one patch of 1.5 nm² of one glass, whose sites differ from each other and from other patches'. It has strained small rings, and hollows about 5 Å deep.", "its_form_here": "These are the values of another form of the surface, 0.02 eV below the prepared one in r²SCAN+rVV10, to which it relaxed once a molecule was taken off.", "slab's_band_edges_from_the_vacuum_eV": {"r²SCAN+rVV10": {"highest_filled": -7.93, "lowest_empty": -1.73}, "HSE06-D3(BJ)": {"highest_filled": -8.87, "lowest_empty": -1.55}}}}, "precursor_on_the_clean_surfaces": {"H-terminated Si": {"cell": "1.18 nm², 80 atoms before the gas, 2×2 k-points and 510 eV", "whole_molecule": {"held_by": "no bond or hydrogen bond, going by distances", "shortest_distances_Å": {"its Ge to the face's H": 3.1}, "binding_energy_eV": {"r²SCAN+rVV10": -0.32, "rev-vdW-DF2": -0.32, "optB88-vdW": -0.45, "HSE06-D3(BJ)": -0.49, "ωB97M-V": -0.44, "spread": "0.17 eV (53%)"}, "vibrations": "calculated", "desorption": {"log10_rate_constant_per_second": {"r²SCAN+rVV10": ["at once", "at once", "at once"], "rev-vdW-DF2": ["at once", "at once", "at once"], "optB88-vdW": ["at once", "at once", "at once"], "HSE06-D3(BJ)": [13.0, "at once", "at once"], "ωB97M-V": ["at once", "at once", "at once"]}}}, "fastest_reaction_by_r²SCAN+rVV10_at_500_C": {"equation": "Si–H* + GeCl₄ → Si–Cl* + GeHCl₃", "sort": "a swap of its Cl for the hydrogen of the face's Si–H", "lengths_at_its_top_Å": {"Si–H, parting": 1.68, "Si–Cl, forming": 2.73, "Ge–H, forming": 1.67}, "barrier_eV": {"r²SCAN+rVV10": 1.37, "rev-vdW-DF2": 1.21, "optB88-vdW": 1.23, "HSE06-D3(BJ)": 1.38, "spread": "0.17 eV (12%)"}, "top_eV": {"r²SCAN+rVV10": 1.04, "rev-vdW-DF2": 0.89, "optB88-vdW": 0.77, "HSE06-D3(BJ)": 0.9, "spread": "0.27 eV (26%)"}, "reaction_energy_with_the_by_product_in_the_gas_eV": {"r²SCAN+rVV10": -0.39, "rev-vdW-DF2": -0.42, "optB88-vdW": -0.43, "HSE06-D3(BJ)": -0.45, "spread": "0.06 eV (15%)"}, "desorption_barrier_of_the_by_product_eV": {"r²SCAN+rVV10": 0.27, "rev-vdW-DF2": 0.25, "optB88-vdW": 0.35, "HSE06-D3(BJ)": 0.38, "spread": "0.13 eV (48%)"}, "vibrations": "calculated", "log10_prefactor_per_second_at_500_C": 12.5}, "log10_rate_of_the_fastest_reaction_per_site_per_second": {"r²SCAN+rVV10": [-7.6, -6.5, -5.6], "rev-vdW-DF2": [-6.5, -5.5, -4.8], "optB88-vdW": [-5.6, -4.7, -4.1], "HSE06-D3(BJ)": [-6.5, -5.5, -4.8], "spread": [2.0, 1.8, 1.5]}, "other_reactions": [{"equation": "GeCl₄ → GeCl₃* + Cl*, opening one of the face's Si–Si bonds", "no_result": "DFT followed it, but its top, its product or its rate was unsound, so its values are left out. As calculated it wasn't clearly faster than those that are given, though it might be."}, {"equation": "Si–H* + GeCl₄ → Si–GeCl₃* + HCl", "r²SCAN+rVV10": {"top_eV": 1.32, "reaction_energy_with_the_by_product_in_the_gas_eV": -0.24}}, {"equation": "GeCl₄ → GeCl₃* + Cl*", "doubts": ["Some of these results are doubtful; see the notes after them."], "r²SCAN+rVV10": {"top_eV": 1.99, "reaction_energy_eV": -0.96}, "notes_on_the_results": {"doubts": ["Its reaction energy is that of a lower form of the product, to which no way was calculated."]}}]}, "SiO₂": {"cell": "1.45 nm², 101 atoms before the gas, 1×1 k-points and 540 eV", "whole_molecule": {"held_by": "1 hydrogen bond between its Cl and the face's H", "shortest_distances_Å": {"its Cl to the face's H": 2.28}, "bader_charge_of_the_bound_molecule_e": 0.04, "binding_energy_eV": {"r²SCAN+rVV10": -0.61, "rev-vdW-DF2": -0.56, "optB88-vdW": -0.81, "HSE06-D3(BJ)": -0.77, "ωB97M-V": -0.64, "spread": "0.25 eV (41%)"}, "vibrations": "calculated", "desorption": {"log10_prefactor_per_second_at_500_C": 15.5, "log10_rate_constant_per_second": {"r²SCAN+rVV10": [12.2, 12.6, 12.9], "rev-vdW-DF2": [12.6, 13.0, 13.2], "optB88-vdW": [10.7, 11.3, 11.8], "HSE06-D3(BJ)": [11.0, 11.6, 12.0], "ωB97M-V": [12.0, 12.4, 12.8], "spread": [1.9, 1.7, 1.4]}}}, "fastest_reaction_by_r²SCAN+rVV10_at_500_C": {"equation": "O–H* + GeCl₄ → O–GeCl₃* + HCl", "sort": "exchange of its Cl with the face's O–H", "lengths_at_its_top_Å": {"O–H, parting": 0.99, "Ge–Cl, parting": 2.64, "H–Cl, forming": 2.06, "Ge–O, forming": 1.89}, "barrier_eV": {"r²SCAN+rVV10": 0.99, "rev-vdW-DF2": 1.03, "optB88-vdW": 1.16, "HSE06-D3(BJ)": 1.19, "ωB97M-V": 1.14, "spread": "0.20 eV (20%)"}, "top_eV": {"r²SCAN+rVV10": 0.38, "rev-vdW-DF2": 0.47, "optB88-vdW": 0.35, "HSE06-D3(BJ)": 0.41, "ωB97M-V": 0.5, "spread": "0.15 eV (39%)"}, "reaction_energy_with_the_by_product_in_the_gas_eV": {"r²SCAN+rVV10": 0.16, "rev-vdW-DF2": 0.21, "optB88-vdW": 0.1, "HSE06-D3(BJ)": 0.11, "ωB97M-V": 0.09, "spread": "0.12 eV (75%)"}, "desorption_barrier_of_the_by_product_eV": {"r²SCAN+rVV10": 0.38, "rev-vdW-DF2": 0.32, "optB88-vdW": 0.38, "HSE06-D3(BJ)": 0.36, "ωB97M-V": 0.32, "spread": "0.06 eV (16%)"}, "vibrations": "calculated", "log10_prefactor_per_second_at_500_C": 11.5}, "log10_rate_of_the_fastest_reaction_per_site_per_second": {"r²SCAN+rVV10": [-3.1, -2.7, -2.4], "rev-vdW-DF2": [-3.8, -3.3, -3.0], "optB88-vdW": [-2.9, -2.5, -2.2], "HSE06-D3(BJ)": [-3.4, -2.9, -2.6], "ωB97M-V": [-4.0, -3.5, -3.1], "spread": [1.1, 1.0, 0.9]}}}, "comparison": {"about": "These are calculated steps on ideal slabs, and no forecast of whether or where a film grows, even where the methods agree. A rule that we built on such steps called 22 of 50 published cases of selective deposition rightly (44%), where always saying “no selectivity” gets 25. What follows comes from the same states as the rates above. The precursor's uptake is how often an empty site gains it for at least a second. Where the bound molecule stays that long, every collision is assumed to count, less any that a calculated saddle before that state turns back. Otherwise it's the collisions times the chance of its likeliest reaction that leaves its central atom there. It has a range where a product can fall back or carry that atom off, or where the whole molecule, if it ignored its neighbours, would fill most sites but leaves within a second, as the further step that uses that state up takes a second or no time. Where r²SCAN+rVV10 has a by-product leave within that second, its calculated exit is the further step, and gives no range.", "log10_of_the_precursor's_uptake_on_H-terminated Si_over_that_on_SiO₂": {"r²SCAN+rVV10": ["-5.6 to -4.5", -4.6, -3.8], "rev-vdW-DF2": [-3.5, -2.8, -2.2], "optB88-vdW": [-3.7, -3.0, -2.4], "HSE06-D3(BJ)": [-4.0, -3.2, -2.6], "spread": [2.1, 1.8, 1.6]}, "at_500_C": "By r²SCAN+rVV10, on H-terminated Si the precursor is taken up by reacting (Si–H* + GeCl₄ → Si–GeCl₃* + HCl), at about 10^-7 s⁻¹. On H-terminated Si every H is taken to stay, but some may leave as H₂ at this temperature, and the uptake at the freed atoms, which is left out, could be far faster and so overturn any lead of the other face's. On SiO₂ the precursor is taken up by reacting (O–H* + GeCl₄ → O–GeCl₃* + HCl), at about 10^-3 s⁻¹. On SiO₂ part of that reaction's way has no calculated top, so the rate may be too high. Its calculated uptake is at least tenfold faster on SiO₂ by all 4 methods."}, "run_times": {"about": "Measured hours of all the calculations that this pair draws on, most of which other records share. A card is a GPU.", "programs": ["dft", "dft", "PET-MAD-S 1.6.0", "simple-dftd3 1.7"], "r²SCAN+rVV10": {"core_hours": 166.47}, "rev-vdW-DF2": {"core_hours": 10.1}, "optB88-vdW": {"core_hours": 10.07}, "HSE06-D3(BJ)": {"core_hours": 60.02, "card_hours": 0.01}, "ωB97M-V": {"core_hours": 70.0, "card_hours": 0.02}, "searches, and other runs": {"core_hours": 79.74, "card_hours": 0.1}}}